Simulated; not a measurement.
{"formula": "Ba2AcPuO6", "space_group": "P2_1/c", "property": "effective masses", "method": {"name": "r²SCAN without spin–orbit coupling or phonons, as the bare bands' conductivity masses, averaged over each edge's carriers at 300 K", "program": "The DFT code and BoltzTraP2 26.3.1"}, "notes": ["A carrier's mass is the harmonic mean over directions.", "The distance to the next band is the least at one k-point, among the states within 0.1 eV of the edge.", "The moments are held in their order, which a real crystal may have lost at 300 K. Another order, even of nearly the same energy, can halve or double a heavy mass.", "Values are capped at 50 mₑ. A heavier mass is only rough, and the interpolation's noise can make it far too light.", "In reality an actinide's 5f bands are much changed by spin–orbit coupling and by correlation, which are left out, so the figures for any edge that is made of them are only a rough guide.", "The remaining notes are on the crystal's structure and ground state.", "A partly filled 5f shell has several states in r²SCAN, and a calculation can end in one that is up to 0.1 eV per atom above the lowest, with another gap and another ranking of the magnetic orders.", "r²SCAN puts the filled 5f levels of plutonium too high and the empty ones too low, so the real gap may be much wider than r²SCAN's, as it was by 1.5 to 2 eV in our tests of three dioxides.", "r²SCAN can choose the wrong magnetic order, or give one to a crystal that really has none."], "caution": "Some of these results are doubtful; see the notes after them.", "values": {"electron_mass_mₑ": "over 50", "electron_masses_by_direction_mₑ": {"at 7° from c": "over 50", "along b": "over 50", "at 7° from the normal to the bc plane": "over 50"}, "electron_density_of_states_mass_mₑ": 34, "effective_density_of_conduction_states_at_300_K_per_cm3": 4.9e+21, "distance_to_the_next_conduction_band_of_its_spin_eV": 0.0, "hole_mass_mₑ": 15, "hole_masses_by_direction_mₑ": {"along c": 8.0, "along b": 14, "normal to the bc plane": "over 50"}, "hole_density_of_states_mass_mₑ": 10, "effective_density_of_valence_states_at_300_K_per_cm3": 7.9e+20, "distance_to_the_next_valence_band_of_its_spin_eV": 0.0}, "structure": {"cell": {"a": 6.32, "b": 6.367, "c": 10.917, "beta": 124.94}, "sites": [["Ba", "4e", 0.2597, 0.0323, 0.7498], ["Ac", "2a", 0, 0, 0], ["Pu", "2d", 0.5, 0, 0.5], ["O", "4e", 0.1771, 0.0309, 0.2698], ["O", "4e", 0.279, 0.6955, 0.0472], ["O", "4e", 0.3612, 0.2297, 0.0537]], "relaxed_in": "r²SCAN", "starting_structure": "a calculated one from the Alexandria database"}, "ground_state": {"method": "r²SCAN", "program": "dft", "energy_above_hull_meV_per_atom": 0, "magnetic_order": "antiferromagnetic"}, "notes_on_the_results": {"notes": ["Electrons: 4600 mₑ at 7° from c, 7100 along b and 8000 at 7° from the normal to the bc plane, with a harmonic mean of 6200. Their density-of-states mass, with all bands and valleys, is 33.7 mₑ. Two bands of one spin meet at the edge, to within 5 meV.", "Holes: 7.95 mₑ along c, 13.5 along b and 870 normal to the bc plane, with a harmonic mean of 14.9. Their density-of-states mass, with all bands and valleys, is 9.99 mₑ. At the edge's own wavevector, the next band of its spin lies 0.08 eV lower. Among the states within 0.1 eV of the edge, that vertical distance falls to zero.", "The gap of these bands, 1.44 eV, is well under HSE06's, 3.27, so their edges may be other states than the real ones, or have other shapes.", "The magnetic cell is twice as large as the crystal's primitive cell. That folds the bands, so the next band can be the same one, brought from another wavevector.", "The remaining notes are on the crystal's structure and ground state.", "The ground state's moments on plutonium are the spins alone, without the orbital moments that spin–orbit coupling brings. The real moments on plutonium, and their order, may be quite different, or they may vanish."], "on_the_method": {"known_error": "We have no test on magnets or on bands as narrow as its electrons' and holes', whose masses depend strongly on the functional, and whose real carriers often hop as small polarons."}}, "run_times": {"this_property": ["r²SCAN single point with band energies, 6 runs (40 atoms, 54 k-points, spin-polarised): from 3.5 min (bands at 28 k-points) to 17 min (bands at 131 k-points) on 16 vCPUs, summing to 44 min.", "BoltzTraP2, band interpolation and Boltzmann transport (40 atoms, 20 bands, 139 irreducible k-points): 4 s on 4 vCPUs (Intel Xeon).", "Together these used 12 vCPU-hours."]}}